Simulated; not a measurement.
{"material": "amorphous Ge₁₄Sb₁₄As₈Te₆₄", "nominal_atomic_percent": {"As": 8.0, "Ge": 14.0, "Sb": 14.0, "Te": 64.0}, "how_its_cells_were_made": "A learned potential (a NEP) cooled 6 melts of about 100 atoms (starting temperature 1200 K) at 0.7 K/ps, under 0.3 GPa, and another, PET-MAD, annealed them. VASP, in r²SCAN+rVV10 without spin, then relaxed each glass's atoms and volume at 0 K. The melts were cooled under a load, which was chosen to bring six trial glasses near their measured densities. So fast a quench leaves more disorder than a real glass has, and the composition may really crystallise or unmix.", "cell": "Number 6 of 6. One cell's values scatter about the glass's.", "atoms_in_the_cell": {"As": 8, "Ge": 14, "Sb": 14, "Te": 64}, "structure": {"method": "A learned potential's quench, last relaxed in r²SCAN+rVV10 by our DFT code.", "cubic_cell_side_angstrom": 15.077, "positions_angstrom": {"As": [[10.24, 0.16, 12.94], [2.71, 13.91, 14.55], [14.3, 11.64, 4.09], [13.52, 7.12, 10.75], [10.38, 12.85, 5.53], [5.61, 11.66, 7.95], [8.96, 3.77, 14.65], [3.73, 10.09, 7.49]], "Ge": [[13.93, 6.15, 5.03], [14.93, 14.26, 0.28], [5.17, 8.17, 6.89], [3.73, 5.05, 14.46], [9.95, 1.59, 9.03], [10.32, 1.7, 14.88], [3.7, 12.93, 1.62], [0.1, 1.4, 9.06], [6.75, 2.81, 0.16], [14.89, 14.05, 4.2], [12.46, 0.15, 11.7], [13.82, 14.0, 7.63], [9.59, 5.18, 6.78], [6.08, 10.48, 10.08]], "Sb": [[3.61, 9.54, 15.03], [15.03, 11.26, 0.11], [9.27, 12.07, 12.57], [11.32, 4.07, 12.17], [3.0, 1.92, 11.91], [6.23, 14.83, 10.07], [12.95, 11.17, 10.75], [0.29, 2.52, 5.01], [6.99, 10.29, 4.1], [1.85, 5.65, 2.74], [11.29, 9.27, 14.02], [8.15, 3.18, 4.21], [4.86, 7.05, 11.49], [1.9, 5.45, 7.18]], "Te": [[9.41, 11.12, 0.17], [7.59, 8.33, 10.21], [2.02, 1.08, 7.03], [6.53, 2.67, 6.75], [1.8, 11.21, 2.3], [9.41, 12.27, 7.89], [1.19, 0.35, 2.44], [1.43, 3.66, 9.76], [1.98, 3.59, 0.57], [0.04, 8.39, 0.97], [7.61, 9.15, 6.65], [12.6, 11.71, 2.01], [5.48, 3.68, 13.04], [8.28, 4.16, 8.85], [10.75, 3.21, 5.59], [12.73, 11.77, 6.3], [9.89, 10.66, 4.15], [10.01, 5.94, 10.53], [3.98, 10.63, 4.81], [1.13, 14.88, 11.06], [12.39, 8.13, 1.39], [5.59, 11.24, 1.02], [14.93, 9.43, 8.03], [12.71, 12.61, 13.11], [7.01, 0.21, 0.21], [12.75, 2.58, 0.27], [7.79, 5.91, 5.01], [14.44, 1.21, 13.5], [8.67, 1.67, 11.48], [9.29, 0.53, 1.92], [3.7, 9.46, 10.52], [9.47, 7.1, 13.86], [1.45, 13.52, 6.2], [0.34, 11.78, 9.49], [11.87, 7.71, 5.03], [0.85, 7.26, 9.5], [5.53, 6.33, 0.84], [2.39, 6.56, 12.84], [4.73, 5.99, 8.18], [4.65, 14.2, 3.74], [11.24, 7.01, 7.68], [3.95, 13.22, 9.25], [5.59, 3.66, 2.31], [7.2, 13.16, 3.77], [9.08, 7.22, 1.52], [13.75, 5.43, 12.71], [1.05, 7.53, 5.12], [2.96, 3.92, 4.77], [4.51, 7.89, 4.35], [6.46, 11.86, 12.25], [12.52, 14.45, 1.42], [4.66, 2.08, 9.65], [9.87, 4.55, 1.88], [7.46, 0.12, 7.46], [12.41, 2.58, 10.08], [14.07, 4.32, 6.95], [5.95, 8.48, 13.78], [14.24, 9.08, 12.29], [11.4, 13.89, 9.36], [13.06, 0.47, 5.34], [4.69, 14.95, 13.2], [2.43, 11.61, 13.28], [9.88, 9.81, 10.87], [14.26, 4.73, 2.84]]}}, "density": {"method": "The volume that VASP's r²SCAN+rVV10 gave after the learned potential's quench.", "known_error": "It was about 4% under the measured density in 32 chalcogenide glasses and films.", "g_per_cm3": 5.57}, "thermal_conductivity": {"method": "Calculated by the harmonic theory of Allen and Feldman, in r²SCAN+rVV10 without spin, by our plane-wave PAW DFT code. That relaxed the cell's atoms again at its volume, to 0.003 eV/Å, and found its force constants by perturbation theory, at 300 eV and Γ. They were interpolated to 4×4×4 wavevectors, with the long-ranged forces of the Born charges. A mode's diffusivity sums its couplings to the others by the heat flux, and we gave that sum's delta function a Gaussian's standard deviation of 0.28 meV, which is four spacings of the lower half of the modes. The modes have Bose–Einstein statistics, and the structure is frozen at every temperature. Anharmonicity, the long free paths of sound waves, any electrons' heat and a film's interfaces are left out.", "known_error": "It usually reads low, and it failed its check on changes. For about 35 chalcogenide glasses and films at room temperature, it gave a median of about 0.75 of the measured value, and 0.6 to 1.15 for eight in ten. Most bulk selenides read about 0.7, as did Ge₂Sb₂Te₅, the best-measured film, while one laboratory's films and two Te-rich glasses mostly read high. It followed the changes among bulk Ge–Ga–Se glasses, but among like tellurides it did worse than assuming none. Other temperatures are unchecked, and many such glasses soften or crystallise below 600 K.", "at_300_k_w_per_m_k": 0.136, "along_x_y_and_z_at_300_k_w_per_m_k": [0.138, 0.124, 0.147], "by_temperature_w_per_m_k": {"100 K": 0.128, "150 K": 0.133, "200 K": 0.135, "250 K": 0.136, "300 K": 0.136, "400 K": 0.137, "500 K": 0.137, "600 K": 0.137}}, "dielectric_response": {"method": "Perturbation theory in r²SCAN+rVV10 by our DFT code, on one shifted k-point, with the ions' part from the harmonic modes at Γ. One soft mode can dominate that part in a cell.", "known_error": "These weren't checked against measurements, and defect levels in a quenched cell's gap can inflate them. In 99 chalcogenide cells the electronic constant was a median 6% above that of a method in VASP, and the static one 9%. In this cell, the program warned that the k-points may be too few for this response.", "electronic_dielectric_constant": 17.7, "static_dielectric_constant": 37.8, "mean_born_charges_e": {"As": 0.82, "Ge": 2.12, "Sb": 3.62, "Te": -1.36}}, "run_times": ["r²SCAN+rVV10 relaxation, perturbation theory with a field and Allen–Feldman sums in our DFT code (100 atoms): 3,145 s on 16 vCPUs (AMD EPYC)."]}